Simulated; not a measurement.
{"material": "amorphous SiO₂/largely crystalline HfO₂ with an oxide layer of 50% Cs and 50% Gd", "family": "dipole layers between amorphous silica and largely crystalline hafnia", "design": {"dopant": "Gd", "codopant": "Cs", "share": 50}, "added_cations_1e14_per_cm2": {"Cs": 3.63, "Gd": 3.63}, "method": "Learned potentials made this structure. NEP89 quenched the two films, and PET-MAD relaxed them, and then, with every mass set to 25 u, melted the middle of the stack at 5000 K, held it at 3200 K for 4.5 ps, cooled it to 1400 K in 9 ps and then to 100 K, and relaxed it. r²SCAN in VASP at 420 eV (PAW, Γ point, dipole correction) then relaxed it for up to 12 steps, towards 0.12 eV/Å. Atoms tagged 0 stayed where the potentials put them, and those tagged 2 moved as one body. A threshold shift is the vacuum step of a blank, which is the same stack with a layer of HfO₂, less this stack's. The learned potential is poor for open 4f shells, so it melted Y in place of Gd, and only the DFT relaxation tells the two apart. There Gd is trivalent, with its 4f electrons held in the core, so their levels are left out of the gap. Our DFT code has no PAW file of Eu, Gd or Yb with 4f in the core, so VASP calculated these cells. The undoped ones are our DFT code's.", "check_against_measurements": "This method missed its check: for six elements, differences between mean shifts were 0.32 V off, where 0.25 was allowed and predicting no change gives 0.44. That supports a large change's direction, and not its size. The other quantities are unchecked. No measured shift was compared for Cs. Measured with Gd alone, in other stacks: about −0.35 V from a cap of unknown dose, though +0.11 V without the gate's silicon overlayer (Caraveo-Frescas et al., Applied Physics Letters, 2012).", "limits": "There is no silicon channel, gate metal or fixed charge, and the layer was put at the interface by hand. The potentials have no explicit long-range electrostatics. PET-MAD's energies favour large dipoles more than r²SCAN's do, so it probably exaggerates differences between layers. The slab's free faces can set its gap. The melt's height is fixed by an assumed volume for each oxide, which the added thickness mostly repeats.", "note": "This is one small glass. Its step scatters from glass to glass by 0.6 to 1.2 V, depending on the layer, so only the mean of many is a prediction. A state's shares are of its weight inside VASP's PAW spheres, and another division would give other shares.", "zero_of_the_shifts": "The blank only adds HfO₂ to HfO₂, which should shift nothing, yet its vacuum step lies 0.26 ± 0.05 V from that of the stack with no layer, for an unknown cause. So the zero of these shifts is unsure by about that much, and those from the blank were mostly more negative than the measured ones.", "threshold_shift_of_all_cells_V": {"mean": -1.103, "standard_error": 0.09, "cells": 126, "mean_from_the_stack_with_no_layer": -0.842}, "r2SCAN": {"vacuum_step_hafnia_less_silica_eV": -1.113, "slab_gap_eV": 3.968, "highest_filled_state_shares": {"O": 0.93, "Si": 0.0, "Hf": 0.04, "Gd": 0.02, "Cs": 0.01}, "lowest_empty_state_shares": {"O": 0.19, "Si": 0.01, "Hf": 0.13, "Gd": 0.6, "Cs": 0.07}, "threshold_shift_V": -0.513, "largest_force_left_eV_per_angstrom": 0.077, "dopants": {"Cs": {"effective_coordination_number": 6.38, "oxygen_bond_angstrom": 3.136, "share_of_its_oxygens_on_Si": 0.62, "share_of_its_oxygens_on_Hf": 0.38}, "Gd": {"effective_coordination_number": 5.78, "oxygen_bond_angstrom": 2.299, "share_of_its_oxygens_on_Si": 0.17, "share_of_its_oxygens_on_Hf": 0.83}}, "Si_O_Si_bridges": 47, "oxygens_on_one_Si": 3, "O_O_bonds": 0}, "structure_from_the_learned_potentials": {"cell_angstrom": [10.5, 10.5, 30.0], "elements": "O Si O O O O O O O O O O O Si Si Si O O Si Si O O O O Si Si O Si Si O Si O Si O O O O Si O Si Si O O O Si O O O O O Si O O O O O O O Si O Si O Si O O Si Si Si Si O O O O Hf O O O Hf O O O Hf O O Hf O O Hf Hf O O Hf O O O O Hf O O O O Hf Hf O Hf O Hf Hf O Hf O O O Hf O O Hf O O Hf O O O Hf Hf O Hf O O O O Hf Hf O O Hf O O O O O Hf O O Gd O Gd Gd O Cs Cs Cs O O O Cs O Gd O O", "tags": "1001100011101111001100100000111001101100011111010110100111100001110011001211212221112211222111111221212222212112122211212211211122122112211122211111111111111111", "positions_angstrom": [[7.319, 9.047, 12.205], [8.002, 7.991, 6.086], [7.133, 3.147, 7.457], [7.88, 6.533, 9.528], [3.483, 1.658, 12.705], [8.863, 3.274, 5.549], [6.727, 7.056, 5.699], [1.797, 2.548, 8.536], [9.396, 7.374, 12.458], [2.743, 5.862, 11.068], [5.143, 6.129, 10.048], [3.029, 1.208, 6.622], [9.734, 10.035, 12.227], [6.074, 10.07, 11.791], [9.675, 3.301, 11.798], [2.691, 5.711, 12.675], [7.755, 9.486, 5.424], [6.931, 1.698, 5.2], [4.245, 3.062, 12.854], [3.317, 0.22, 12.064], [6.109, 5.636, 7.832], [7.339, 0.576, 7.56], [10.301, 3.395, 10.3], [2.779, 5.827, 8.438], [5.842, 5.8, 6.245], [6.678, 1.872, 8.327], [9.803, 2.257, 8.005], [6.895, 0.259, 6.002], [4.188, 9.426, 9.714], [1.24, 6.322, 13.18], [10.121, 6.133, 13.301], [10.271, 7.116, 8.217], [10.006, 3.238, 6.686], [4.976, 3.216, 14.262], [5.27, 3.342, 11.641], [5.298, 10.439, 6.004], [6.921, 4.205, 10.124], [6.73, 2.719, 11.123], [10.113, 4.796, 7.132], [2.876, 5.554, 6.838], [8.895, 7.682, 8.875], [7.118, 1.791, 9.833], [8.1, 3.0, 12.002], [5.7, 9.5, 10.301], [8.881, 8.746, 11.744], [10.5, 2.034, 12.507], [8.03, 8.326, 7.671], [2.906, 4.074, 12.921], [1.516, 6.285, 6.253], [4.588, 9.8, 12.621], [0.374, 0.594, 11.801], [4.183, 9.732, 8.169], [6.384, 1.118, 12.011], [0.881, 2.665, 6.037], [4.234, 6.1, 6.114], [9.142, 8.664, 10.139], [1.742, 10.391, 12.415], [3.368, 0.118, 10.459], [3.55, 6.415, 9.786], [3.01, 3.944, 6.644], [10.464, 6.344, 6.793], [6.355, 4.455, 5.43], [4.367, 0.51, 7.207], [9.895, 4.692, 12.564], [0.444, 0.903, 10.193], [6.555, 5.566, 9.381], [2.219, 2.569, 6.956], [7.271, 3.165, 5.844], [0.351, 2.258, 9.262], [3.418, 8.029, 9.889], [9.401, 7.14, 5.787], [5.075, 1.674, 8.11], [8.972, 9.741, 18.9], [9.184, 10.11, 24.372], [5.613, 9.62, 19.009], [2.14, 2.007, 19.071], [5.684, 8.646, 22.979], [9.261, 5.987, 20.753], [2.184, 0.869, 22.792], [2.184, 3.395, 22.98], [7.434, 0.904, 24.748], [7.408, 8.446, 19.227], [3.668, 6.291, 16.723], [0.387, 4.727, 20.802], [7.433, 7.528, 23.268], [3.932, 6.154, 24.74], [7.397, 7.248, 21.077], [2.18, 0.622, 20.608], [2.184, 10.112, 24.373], [3.935, 8.962, 24.8], [9.182, 0.864, 22.789], [5.72, 0.612, 20.628], [7.408, 9.963, 20.818], [7.704, 4.707, 20.564], [2.38, 9.726, 19.012], [3.912, 4.701, 20.911], [7.383, 3.252, 19.191], [3.934, 0.904, 24.743], [2.184, 8.645, 22.981], [9.104, 7.087, 19.12], [5.684, 6.121, 22.787], [3.95, 3.25, 19.239], [3.934, 2.279, 23.273], [9.184, 3.39, 22.984], [5.684, 4.863, 24.369], [7.431, 3.714, 24.798], [3.932, 7.53, 23.27], [0.529, 3.262, 19.411], [7.433, 8.962, 24.795], [3.931, 8.558, 19.592], [5.775, 1.932, 19.025], [0.435, 3.711, 24.798], [5.485, 7.072, 19.219], [5.685, 10.113, 24.372], [9.185, 8.641, 22.98], [0.431, 6.152, 24.748], [9.122, 0.616, 20.555], [7.418, 2.006, 21.065], [9.187, 6.114, 22.788], [2.225, 5.848, 20.736], [2.178, 6.118, 22.79], [3.934, 3.713, 24.798], [3.958, 9.968, 21.005], [1.753, 5.79, 17.456], [0.433, 7.524, 23.274], [3.963, 1.986, 21.01], [5.681, 5.811, 20.769], [0.392, 10.103, 20.715], [0.434, 8.961, 24.8], [7.433, 6.155, 24.74], [0.449, 2.059, 21.119], [2.183, 4.862, 24.372], [7.433, 2.277, 23.274], [0.468, 7.262, 21.124], [9.218, 2.21, 19.075], [0.434, 2.276, 23.272], [5.684, 3.396, 22.978], [2.268, 4.523, 19.055], [2.355, 7.105, 19.157], [1.587, 4.631, 15.873], [5.686, 0.87, 22.791], [9.184, 4.861, 24.372], [0.432, 0.902, 24.744], [3.928, 7.24, 21.199], [0.434, 8.527, 19.152], [5.652, 4.467, 19.25], [9.059, 6.181, 16.974], [5.707, 5.761, 17.483], [9.444, 6.075, 14.743], [6.624, 5.964, 12.989], [5.629, 1.048, 16.208], [9.926, 2.824, 15.531], [3.783, 6.31, 13.672], [0.527, 7.323, 17.131], [4.257, 3.628, 17.248], [2.34, 8.572, 14.994], [7.581, 4.368, 17.454], [3.58, 4.56, 15.317], [7.237, 7.415, 17.312], [10.406, 4.692, 18.054]]}, "structure_after_r2SCAN": {"cell_angstrom": [10.5, 10.5, 30.0], "elements": "O Si O O O O O O O O O O O Si Si Si O O Si Si O O O O Si Si O Si Si O Si O Si O O O O Si O Si Si O O O Si O O O O O Si O O O O O O O Si O Si O Si O O Si Si Si Si O O O O Hf O O O Hf O O O Hf O O Hf O O Hf Hf O O Hf O O O O Hf O O O O Hf Hf O Hf O Hf Hf O Hf O O O Hf O O Hf O O Hf O O O Hf Hf O Hf O O O O Hf Hf O O Hf O O O O O Hf O O Gd O Gd Gd O Cs Cs Cs O O O Cs O Gd O O", "tags": "1001100011101111001100100000111001101100011111010110100111100001110011001211212221112211222111111221212222212112122211212211211122122112211122211111111111111111", "positions_angstrom": [[7.381, 9.099, 12.194], [8.002, 7.991, 6.086], [7.133, 3.147, 7.457], [7.883, 6.543, 9.538], [3.563, 1.728, 12.796], [8.863, 3.274, 5.549], [6.727, 7.056, 5.699], [1.797, 2.548, 8.536], [9.473, 7.432, 12.437], [2.781, 5.845, 11.068], [5.142, 6.204, 10.014], [3.029, 1.208, 6.622], [9.797, 10.084, 12.214], [6.122, 10.102, 11.773], [9.734, 3.387, 11.842], [2.799, 5.779, 12.685], [7.755, 9.486, 5.424], [6.931, 1.698, 5.2], [4.309, 3.139, 13.013], [3.389, 0.329, 12.07], [6.109, 5.636, 7.832], [7.339, 0.576, 7.56], [10.338, 3.465, 10.322], [2.779, 5.827, 8.438], [5.842, 5.8, 6.245], [6.678, 1.872, 8.327], [9.803, 2.257, 8.005], [6.895, 0.259, 6.002], [4.194, 9.452, 9.725], [1.358, 6.406, 13.173], [10.245, 6.259, 13.326], [10.271, 7.116, 8.217], [10.006, 3.238, 6.686], [5.022, 3.3, 14.431], [5.354, 3.395, 11.804], [5.298, 10.439, 6.004], [6.867, 4.241, 10.144], [6.758, 2.755, 11.155], [10.113, 4.796, 7.132], [2.876, 5.554, 6.838], [8.895, 7.682, 8.875], [7.122, 1.848, 9.831], [8.155, 3.084, 11.985], [5.717, 9.499, 10.3], [8.941, 8.801, 11.728], [10.55, 2.111, 12.539], [8.03, 8.326, 7.671], [3.002, 4.177, 13.044], [1.516, 6.285, 6.253], [4.64, 9.863, 12.603], [0.416, 0.675, 11.817], [4.183, 9.732, 8.169], [6.443, 1.151, 11.987], [0.881, 2.665, 6.037], [4.234, 6.1, 6.114], [9.157, 8.686, 10.12], [1.806, 10.509, 12.398], [3.446, 0.205, 10.464], [3.541, 6.449, 9.782], [3.01, 3.944, 6.644], [10.464, 6.344, 6.793], [6.355, 4.455, 5.43], [4.367, 0.51, 7.207], [9.943, 4.77, 12.664], [0.444, 0.965, 10.209], [6.542, 5.595, 9.379], [2.219, 2.569, 6.956], [7.271, 3.165, 5.844], [0.347, 2.308, 9.272], [3.39, 8.068, 9.91], [9.401, 7.14, 5.787], [5.075, 1.674, 8.11], [9.534, 10.602, 19.05], [9.778, 10.966, 24.526], [6.21, 10.439, 19.232], [2.725, 2.854, 19.275], [6.277, 9.502, 23.133], [9.867, 6.839, 20.915], [2.778, 1.725, 22.946], [2.778, 4.251, 23.135], [8.028, 1.76, 24.902], [8.014, 9.276, 19.398], [4.162, 6.959, 16.736], [0.981, 5.586, 20.991], [8.027, 8.384, 23.423], [4.526, 7.01, 24.894], [7.976, 8.104, 21.232], [2.773, 1.465, 20.789], [2.778, 10.968, 24.528], [4.529, 9.818, 24.954], [9.776, 1.72, 22.943], [6.32, 1.438, 20.823], [8.017, 10.816, 20.994], [8.31, 5.575, 20.712], [2.998, 10.587, 19.196], [4.498, 5.569, 21.076], [7.951, 4.086, 19.394], [4.528, 1.76, 24.898], [2.778, 9.501, 23.135], [9.679, 7.934, 19.283], [6.278, 6.977, 22.941], [4.536, 4.084, 19.471], [4.527, 3.135, 23.427], [9.777, 4.246, 23.138], [6.278, 5.719, 24.523], [8.024, 4.57, 24.953], [4.526, 8.386, 23.424], [1.114, 4.107, 19.622], [8.026, 9.818, 24.95], [4.521, 9.409, 19.788], [6.361, 2.759, 19.238], [1.029, 4.567, 24.953], [6.018, 7.894, 19.372], [6.278, 10.969, 24.526], [9.779, 9.497, 23.135], [1.025, 7.008, 24.903], [9.707, 1.469, 20.728], [8.005, 2.859, 21.241], [9.781, 6.97, 22.942], [2.813, 6.706, 20.9], [2.772, 6.974, 22.944], [4.528, 4.569, 24.952], [4.548, 10.823, 21.191], [2.323, 6.552, 17.626], [1.027, 8.38, 23.428], [4.553, 2.839, 21.194], [6.274, 6.671, 20.93], [0.976, 10.976, 20.845], [1.028, 9.817, 24.954], [8.027, 7.011, 24.894], [1.043, 2.915, 21.301], [2.777, 5.718, 24.526], [8.026, 3.133, 23.428], [1.066, 8.118, 21.265], [9.802, 3.063, 19.281], [1.028, 3.132, 23.427], [6.277, 4.252, 23.132], [2.849, 5.349, 19.25], [2.963, 7.924, 19.276], [2.049, 5.255, 16.152], [6.28, 1.726, 22.946], [9.778, 5.717, 24.526], [1.025, 1.758, 24.898], [4.503, 8.096, 21.366], [1.022, 9.374, 19.266], [6.237, 5.289, 19.454], [9.595, 6.915, 17.103], [6.222, 6.552, 17.621], [9.713, 6.34, 14.832], [6.75, 6.002, 12.839], [6.009, 1.55, 16.547], [10.354, 3.422, 15.812], [3.942, 6.48, 13.561], [1.091, 8.056, 17.221], [4.832, 4.386, 17.469], [2.612, 8.8, 14.81], [8.124, 5.145, 17.638], [4.006, 5.031, 15.478], [7.806, 8.24, 17.511], [10.95, 5.545, 18.32]]}, "run_times": ["melt and quench of 2 cells with the learned potential PET-MAD, 64 runs (160 atoms): 2,176 to 5,678 s each on 4 vCPUs (AMD EPYC, Intel Xeon).", "r²SCAN relaxation in VASP, 126 runs (160 atoms): 1,190 to 7,216 s each on 16 vCPUs (AMD EPYC, Intel Xeon).", "HSE06 single point in VASP, 4 runs (160 atoms): 1,273 to 1,780 s each on 16 vCPUs (AMD EPYC, Intel Xeon)."]}